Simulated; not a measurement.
{"formula": "Rb2AgNp3O12", "space_group": "R-3m", "property": "refractive index and optical absorption", "method": {"name": "r²SCAN with spin–orbit coupling, by independent particles, with the shift that would give HSE06's gap without the coupling, and without excitons, local fields or phonons", "program": "dft", "known_error": "In our tests it missed 15 measured gaps of compounds of Tl, Pb or Bi by 0.4 eV on average, mostly too low, and eight refractive indices were 4% too high."}, "notes": ["Each transition is smeared by 0.1 eV, which limits how well an onset is placed.", "If this gap lies between the filled and the empty d levels of Ag, excitations within that shell can absorb light far below it.", "The remaining notes are on the crystal's structure and ground state.", "Where empty 5f levels set the gap, that in r²SCAN can be far narrower than a hybrid functional's, and we haven't tested it against measurement.", "With spin–orbit coupling a gap in r²SCAN is usually too narrow, so it needn't be nearer the real one than the gap without."], "caution": "Some of these results are doubtful; see the notes after them.", "values": {"refractive_index_at_long_wavelengths": 2.17, "electronic_permittivity": 4.72, "refractive_index_at_589_nm": 2.4, "refractive_index_at_589_nm_by_polarisation": {"across c": 2.45, "along c": 2.3}, "birefringence_at_long_wavelengths": 0.064, "birefringence_at_589_nm": 0.148, "abbe_number": null, "onset_of_direct_absorption_at_1_per_μm_eV": 2.31, "onset_above_band_gap_eV": 0.26, "onset_of_direct_absorption_at_10_per_μm_eV": 2.93, "direct_absorption_at_589_nm_per_μm": 0, "efficiency_of_an_ideal_solar_cell_0.5_μm_thick_by_direct_absorption_percent": 15.0}, "structure": {"cell": {"a": 8.03, "c": 17.025}, "sites": [["Rb", "6c", 0, 0, 0.3853], ["Ag", "3a", 0, 0, 0], ["Np", "9d", 0.5, 0, 0.5], ["O", "18h", 0.1283, 0.8717, 0.1714], ["O", "18h", 0.1605, 0.8395, 0.9407]], "relaxed_in": "r²SCAN", "starting_structure": "a calculated one from the Alexandria database"}, "ground_state": {"method": "r²SCAN", "program": "dft", "energy_above_hull_meV_per_atom": 53, "magnetic_order": "none"}, "notes_on_the_results": {"notes": ["Every transition is moved up by 1.47 eV, which without the coupling would make the least direct gap 2.61 eV, as in HSE06. The coupling narrows r²SCAN's least direct gap by 0.48 eV, to 0.66 eV, which the shift makes 2.13 eV. It narrows r²SCAN's band gap by 0.49 eV, and the same change turns the 2.53 eV in HSE06 into 2.04 eV.", "The polarisations' onsets lie close together: their spread, from where one reaches 1 per μm to where all do, is 0.03 eV.", "Up to 9 eV, the mean ε₂, smoothed by 0.1 eV, has peaks of 4.0 at 4.1 eV and 3.3 at 7.3 eV.", "The mean index rises by 0.1852 from 656 to 486 nm, for an Abbe number of 7.6, which doesn't count, since the crystal absorbs at or near those wavelengths.", "Sunlight (AM1.5G) offers 13.6 mA/cm² above the band gap of 2.04 eV, of which a film 500 nm thick on a mirror, with no reflection at its front, absorbs 9.4 by direct transitions. With only the radiative loss of a perfect absorber with that gap, a film's efficiency would be 15.0%. That is as uncertain as the absorption near the edge.", "Without the coupling, by the same functional and shift, absorption would reach 1 per μm at 2.64 eV, which is 0.11 eV above its band gap of 2.53 eV; the index at 589 nm would be 2.33; a film's efficiency would be 9.4%.", "With an empty 5f shell, the real absorption can begin far under HSE06's gap. UO₃'s begins about 1 eV under it (Wei et al., Chem. Sci. 16, 6744, 2025), and uranyl salts absorb from 2.5 eV (Skrodzki et al., Sci. Rep. 8, 11629, 2018), though our HSE06 gives UO₂F₂ a gap of 5.0 eV. The shift exceeds the unshifted direct gap with the coupling, so the strength of the absorption near the edge is uncertain. r²SCAN misplaces the f levels of Np, so the transitions from or to them are unreliable."]}, "run_times": {"this_property": ["r²SCAN single point (18 atoms, 50 k-points): 24 s on 4 vCPUs (Intel Xeon).", "HSE06 single point with band energies (18 atoms, 4×4×4 k-mesh, bands at 1 k-point): 1.8 min on 16 vCPUs (Intel Xeon).", "r²SCAN+SOC single point with band energies (18 atoms, 50 k-points, with a search for the band edges over many further k-points): 3.1 min on 16 vCPUs (Intel Xeon).", "r²SCAN+SOC single point with independent-particle optics (18 atoms, 108 k-points, 2,916-point k-mesh for the optics, 200 empty bands): 47 min on 32 vCPUs (Intel Xeon).", "r²SCAN single point with independent-particle optics (18 atoms, 108 k-points, 2,916-point k-mesh for the optics, 100 empty bands): 4.5 min on 16 vCPUs (Intel Xeon).", "r²SCAN single point with independent-particle optics (18 atoms, 4×4×4 k-mesh, 100 empty bands, k·p interpolation between the k-points): 8.7 min on 4 vCPUs (Intel Xeon).", "Together these used 28 vCPU-hours."]}}